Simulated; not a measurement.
{"formula": "Tl2Ag2PaSe4", "space_group": "C2/m", "property": "refractive index and optical absorption", "method": {"name": "r²SCAN+rVV10 by independent particles, moved to HSE06's gap, without excitons, local fields, phonons or spin–orbit coupling", "program": "dft", "known_error": "In our test on PbTe, whose gap spin–orbit coupling nearly closes, this method falsely made it a solar cell of 28% efficiency."}, "notes": ["Spin–orbit coupling, which is left out, splits a partly filled f shell, and may change the gap and this spectrum markedly.", "The onsets share the error of HSE06's gap. We have no test on such magnets, and in our tests on four magnetic dioxides of actinides HSE06 missed the measured gap by 0.3 eV on average.", "The remaining notes are on the crystal's structure and ground state.", "Few compounds of Pa have been made, so a missing competing phase is likelier than usual.", "A partly filled 5f shell has several states in r²SCAN, and a calculation can end in one that is up to 0.1 eV per atom above the lowest, with another gap and another ranking of the magnetic orders.", "r²SCAN puts the filled 5f levels of protactinium too high and the empty ones too low, so the real gap may be much wider than r²SCAN's.", "The ground state's band edges weren't searched for again with spin–orbit coupling, so its gap with that may be too wide. The ground state's two gaps alone don't show whether spin–orbit coupling has inverted the bands.", "With spin–orbit coupling a gap in r²SCAN+rVV10 is usually too narrow, unless the bands are inverted, so it needn't be nearer the real one than the gap without.", "r²SCAN+rVV10 can choose the wrong magnetic order, or give one to a crystal that really has none."], "caution": "Some of these results are doubtful; see the notes after them.", "structure": {"cell": {"a": 14.455, "b": 4.286, "c": 9.461, "beta": 126.67}, "sites": [["Tl", "4i", 0.3721, 0, 0.2957], ["Ag", "4i", 0.3079, 0, 0.6265], ["Pa", "2a", 0, 0, 0], ["Se", "4i", 0.0725, 0, 0.3575], ["Se", "4i", 0.3445, 0, 0.9378]], "relaxed_in": "r²SCAN+rVV10", "starting_structure": "a calculated one, made by putting other elements into a structure from the Materials Project or the Crystallography Open Database and relaxing it with the learned potential PET-OMat"}, "values": {"refractive_index_at_long_wavelengths": 2.79, "electronic_permittivity": 7.77, "refractive_index_at_589_nm": 3.02, "refractive_index_at_589_nm_by_polarisation": {"at 5° from a": 2.96, "nearly perpendicular to the ac plane": 3.0, "nearly perpendicular to the ab plane": 3.1}, "birefringence_at_long_wavelengths": 0.09, "birefringence_at_589_nm": 0.132, "abbe_number": null, "onset_of_direct_absorption_at_1_per_μm_eV": 2.2, "onset_above_band_gap_eV": 0.6, "onset_of_direct_absorption_at_10_per_μm_eV": 3.46, "direct_absorption_at_589_nm_per_μm": 0.43, "efficiency_of_an_ideal_solar_cell_0.5_μm_thick_by_direct_absorption_percent": 17.8}, "ground_state": {"method": "r²SCAN+rVV10", "program": "dft", "energy_above_hull_meV_per_atom": 0, "magnetic_order": "antiferromagnetic"}, "notes_on_the_results": {"notes": ["Spin–orbit coupling takes much of r²SCAN+rVV10's gap, so this spectrum, which lacks it, may be far from the real one.", "Every transition is moved up by 1.27 eV, which makes the least direct gap 1.59 eV, as in HSE06. That is also its band gap.", "The transition across r²SCAN+rVV10's least direct gap is weak: its Kane energy 2|p|²/m is 0.05 eV, as a mean over polarisations. The first transition at that point whose mean Kane energy is 1 eV or more lies 1.62 eV higher.", "Direct absorption that is under 1 per μm, but can still matter in a thick piece, begins at the least direct gap of 1.59 eV.", "Some polarisation reaches 1 per μm at 1.62 eV, and at 2.58 eV all of them do, a spread of 0.97 eV. The first polarisation lies nearly perpendicular to the bc plane and the last at 11° from a, 20° apart. In between, the strongest absorption falls back to 0.79 per μm, at 2.10 eV.", "Up to 9 eV, the mean ε₂, smoothed by 0.1 eV, has a peak of 14 at 5.0 eV.", "Light of 589 nm lies above the direct gap, so the index there is the real part of a complex one, which we haven't tested and which can change fast with the wavelength. The mean index rises by 0.2136 from 656 to 486 nm, for an Abbe number of 9.5, which doesn't count, since the crystal absorbs at or near those wavelengths.", "Sunlight (AM1.5G) offers 25.7 mA/cm² above the band gap of 1.59 eV, of which a film 500 nm thick on a mirror, with no reflection at its front, absorbs 15.1. With only the radiative loss of a perfect absorber with that gap, a film's efficiency would be 17.8%. That is as uncertain as the absorption near the edge.", "The shift exceeds the gap that it corrects, so the strength of the absorption near the edge is uncertain. Where that absorption is strong, the index is uncertain too, even at long wavelengths. In a magnet one shift for all transitions is crude, and those within an ion's own shell, which colour many such crystals, are missing. With Tl and Pa, spin–orbit coupling could lower the edge by anything from almost nothing to about 1.2 eV, and no value from this spectrum is corrected for that. If p, d or f levels of Tl and Pa form a band edge, spin–orbit coupling mixes them, which can brighten a weak or forbidden transition, though not one that parity forbids, and can shrink the spread between polarisations. r²SCAN+rVV10 misplaces the f levels of Pa, so the transitions from or to them are unreliable.", "The remaining notes are on the crystal's structure and ground state.", "The ground state's moments on protactinium are the spins alone, without the orbital moments that spin–orbit coupling brings. The real moments on protactinium, and their order, may be quite different, or they may vanish."]}, "run_times": {"this_property": ["HSE06 single point with band energies, 2 runs (18 atoms, 18 k-points, bands at 6 k-points, spin-polarised): 19 to 20 min each on 16 vCPUs (AMD EPYC).", "PBEsol+U single point, 2 runs (18 atoms, 8 k-points, spin-polarised): 29 s to 10 min each on 4 vCPUs (Intel Xeon).", "PBEsol+U search for the lowest filling of the orbitals (18 atoms, 8 k-points, spin-polarised, light settings): 5.1 min on 4 vCPUs (Intel Xeon).", "r²SCAN+rVV10 single point with independent-particle optics (18 atoms, 96 k-points, 109 empty bands, k·p interpolation between the k-points, spin-polarised): 42 min on 32 vCPUs (Intel Xeon).", "r²SCAN+rVV10 single point with independent-particle optics (18 atoms, 96 k-points, 1 k-point for the optics, 47 empty bands, spin-polarised): 19 min on 16 vCPUs (Intel Xeon).", "Together these used 39 vCPU-hours."]}}